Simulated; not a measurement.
{"formula": "Y2Al", "space_group": "Pnma", "property": "surface energy and work function", "of": {"face": "(0 0 1)", "termination": "Y, with Al at 0.96 Å beneath it as cut"}, "method": {"name": "r²SCAN on a slab", "program": "dft", "known_error": "In our r²SCAN tests, work functions were 0.2 eV too low on average and up to 0.7 (37 faces of 16 crystals), and five elements' mean surface energies within 21% of measurement; compounds' are untested."}, "notes": ["The surface stress is rough: in our test on one face of a metal, it went from 0.8 to 1.9 N/m with the mesh and the thickness.", "The cut breaks 23.7 Y–Y (3.41 to 3.63 Å) and 17.8 Y–Al (3.07 to 3.56 Å) bonds per nm², for the two new faces together.", "The slab is bare and stoichiometric. A learned potential (PET-OMat) chose its cut and starting positions, from which r²SCAN relaxed it. A reconstruction may have been missed, and no other thickness was tried."], "structure": {"cell": {"a": 6.617, "b": 5.105, "c": 9.503}, "sites": [["Y", "4c", 0.0285, 0.25, 0.2068], ["Y", "4c", 0.1867, 0.25, 0.5721], ["Al", "4c", 0.2102, 0.25, 0.8946]], "relaxed_in": "r²SCAN", "starting_structure": "a calculated one from the Materials Project", "slab": {"atoms": 24, "thickness_A": 19.0, "surface_cell": {"a": 5.1, "b": 6.62, "gamma": 90.0}}}, "values": {"surface_energy_J_per_m2": 1.24, "work_function_eV": 2.83, "tensile_surface_stress_averaged_over_directions_N_per_m": 1.0, "outer_atoms_move_out_from_slab_middle_A": {"Y": -0.15}}, "ground_state": {"method": "r²SCAN", "program": "dft", "energy_above_hull_meV_per_atom": 0, "magnetic_order": "none"}, "notes_on_the_results": {"notes": ["Another cut of this face gives 1.29 J/m²."]}, "run_times": {"this_property": ["The learned potential PET-OMat, first guess at the structure, which DFT may not use (12 atoms): 10 s on 4 vCPUs (AMD EPYC).", "The learned potential PET-OMat, screening and relaxations of candidate slabs, 3 runs (at most 112 atoms): from 41 s (1 face) to 4.7 min (14 faces) on 16 vCPUs, summing to 6.2 min.", "r²SCAN relaxation in a fixed cell (24 atoms, 32 k-points, cell with vacuum, 6 steps): 85 s on 4 vCPUs (AMD EPYC 9R45).", "r²SCAN relaxation in a fixed cell, 6 runs (cell with vacuum): from 18 s (24 atoms, 48 k-points, 5 steps) to 2.3 min (48 atoms, 16 k-points, 6 steps) on 16 vCPUs, summing to 5.5 min.", "r²SCAN single point, 2 runs: 27 s (12 atoms, 660 k-points) and 54 s (24 atoms, 55 k-points, cell with vacuum) on 4 vCPUs (AMD EPYC 9R45).", "r²SCAN single point, 9 runs: from 8 s (12 atoms, 693 k-points) to 65 s (48 atoms, 36 k-points, cell with vacuum) on 16 vCPUs (AMD EPYC), summing to 3.4 min.", "Together these used 4.2 vCPU-hours.", "These runs were for 7 cuts of its faces together."]}}